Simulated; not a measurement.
{"formula": "CaTe2O5", "space_group": "P2_1/c", "property": "point defect", "of": {"defect": "interstitial Te"}, "method": {"name": "r²SCAN supercell at one k-point, searched from several starting structures in PBEsol, relaxed in VASP, given its energies by single points in our DFT code, corrected for its size, and set against HSE06's band edges", "program": "VASP 6.6.1 for the supercells' structures, with our DFT code for their energies, our DFT code for the band edges and the permittivity, and pydefect 0.10.1 for the correction", "known_error": "This sort of defect wasn't checked systematically, but donors' levels deeper than 0.1 eV were 0.4 eV from measured ones on average, and anion vacancies' 0.6 eV; formation energies were 0.5 eV off for Schottky and Frenkel pairs, nearly all in halides, and a like calculation of neutral oxygen vacancies was 0.8 eV off. All those tests but the oxygen vacancies' had VASP's energies for the supercells, and not our DFT code's. The cells weren't relaxed again in our DFT code, which would usually change the energies only slightly. A capture's relaxation and emission peak are more sensitive to that."}, "notes": ["Charges from +4 to −2 were calculated, in a supercell of 64 atoms whose images lie 11.1 Å apart. There, at one mean-value k-point, away from Γ, VASP relaxed 23 defect structures with PBEsol, and then, with r²SCAN, the best at each charge that the defect held. A relaxation stops, often at its first step in the second functional, once it is predicted to gain under 4 meV more in the first or 8 meV in the second, and that gain is counted. One that runs out of steps may have up to 50 meV left. The size correction (after Kumagai and Oba) uses a static permittivity of 8.5 to 19.4 by axis.", "The remaining notes are on the crystal's structure and ground state.", "The gap in r²SCAN is typically 20 to 30% too narrow, by our tests."], "caution": "Some of these results are doubtful; see the notes after them.", "structure": {"cell": {"a": 9.469, "b": 5.735, "c": 11.093, "beta": 114.76}, "sites": [["Ca", "4e", 0.0221, 0.2012, 0.1396], ["Te", "4e", 0.2612, 0.6809, 0.2215], ["Te", "4e", 0.3492, 0.143, 0.4901], ["O", "4e", 0.1171, 0.6428, 0.5866], ["O", "4e", 0.1391, 0.511, 0.2855], ["O", "4e", 0.2043, 0.522, 0.8453], ["O", "4e", 0.2253, 0.0883, 0.5977], ["O", "4e", 0.4779, 0.6066, 0.0909]], "relaxed_in": "r²SCAN", "starting_structure": "a measured one from the Crystallography Open Database"}, "values": {"host_band_gap_eV": 4.72, "stable_charges": null, "transition_levels": [{"charges": "+4/+2", "above_valence_band_eV": 1.3, "below_conduction_band_eV": 3.42}, {"charges": "+2/0", "above_valence_band_eV": 2.17, "below_conduction_band_eV": 2.54}, {"charges": "0/-1", "above_valence_band_eV": 2.73, "below_conduction_band_eV": 1.98}, {"charges": "-1/-2", "above_valence_band_eV": 3.09, "below_conduction_band_eV": 1.63}], "formation_energy_with_fermi_level_at_valence_band_top_eV": {"+4": -3.9, "+3": -1.99, "+2": -1.31, "+1": 1.25, "0": 3.04, "-1": 5.77, "-2": 8.86}, "formation_energy_with_fermi_level_in_mid_gap_eV": 3.04, "growth_for_these_energies": {"favours_the_defect": "most", "chemical_potentials_from_elements_at_0_K_eV": {"Te": 0.0}, "in_equilibrium_with": ["elemental Te"]}, "opposite_growth": {"chemical_potentials_from_elements_at_0_K_eV": {"Te": -1.15}, "in_equilibrium_with": ["O₂ gas at 1000 K and 1 bar", "solid Ca₄Te₅O₁₄ from the Materials Project"], "adds_to_formation_energy_eV": 1.15}, "unpaired_electrons": {"+4": 0, "+2": 0, "0": 0, "-1": 1, "-2": 0}, "capture_of_a_carrier": {"charge_before": 1, "captures": "hole", "zero_phonon_line_eV": 2.56, "relaxation_energy_eV": 1.0, "mean_phonon_energy_meV": 39, "huang_rhys_factor": null, "classical_barrier_to_nonradiative_capture_eV": null, "emission_peak_if_radiative_eV": 1.56, "emission_width_at_300_K_eV": 0.58}}, "ground_state": {"method": "r²SCAN", "program": "our DFT code", "energy_above_hull_meV_per_atom": 0, "magnetic_order": "none"}, "notes_on_the_results": {"notes": ["Aligned by the mean electrostatic potential, HSE06's valence-band top lies 0.56 eV below r²SCAN's, and its conduction-band bottom 0.28 eV above r²SCAN's, whose gap is 3.87 eV with the supercell's settings. These values leave out spin–orbit coupling, which hardly changes the ground state's gap. Unless it is said below, a deep level stays put while those edges move, so its depth changes by that edge's shift.", "The formation energies and levels are from single points in our DFT code with r²SCAN, at the same k-point, on the structures that VASP relaxed: the perfect cell's and the defect's at charges of +4, +3, +2, +1, 0, −1 and −2. The elements' energies are our DFT code's too, as the chemical potentials are. The structures, the spins, the orbitals that decide which states count and the relaxation that follows a capture are VASP's. So are r²SCAN's own gap and band edges above, and the energy by which the perfect crystal traps a carrier, which therefore compares only roughly with the energies here.", "The level (+4/+2) takes more than one electron at once (negative U), and there the charge +3 lies 0.62 eV higher. The level (+2/0) takes more than one electron at once (negative U), and there the charge +1 lies 0.38 eV higher.", "At a charge of +4, it has 4 O at 1.90 to 2.28 Å, and one O atom has moved 0.9 Å towards it. At a charge of +2, it has 2 O at 1.89 Å, and one Te atom has moved 1.5 Å away from it. At a charge of 0, it has 1 O at 1.91 Å, and one O atom has moved 2.7 Å off its site. At a charge of −1, with one unpaired electron and 57% of the atoms' spin on one Te and one O, it has 1 O at 2.54 Å and 1 Te at 2.83 Å. At a charge of −2, it has 4 Te at 2.76 to 3.26 Å and 1 O at 2.77 Å, and one O atom has moved 0.8 Å away from it.", "At a charge of +1 the defect can capture a hole from the valence-band top, which frees 2.56 eV. The atoms then move, by 7.4 amu^½ Å in mass-weighted distance, and give 1.00 eV to phonons, so the emission peaks at 1.56 eV. Of that relaxation, 0.37 eV is the correction for the cell's size, mostly for the ions' polarisation beyond it. The motion and its forces are only those within the cell. By the forces that set off that motion, the phonons' mean energy is 39 meV. That makes the band 0.46 eV wide at half its height in the cold, and 0.58 eV at 300 K. The classical barrier to capture and the Huang–Rhys factor are too sensitive to the small forces that were left on the initial structure to be given. Any error in HSE06's gap passes into these energies. This capture is at the level (+2/+1), 2.56 eV above the valence-band top and 2.16 eV below the conduction-band bottom. That isn't among the levels above, since the state at a charge of +1 misses being stable by 0.38 eV where it comes nearest. In that state, with one unpaired electron and 61% of the atoms' spin on two Te, it has 2 O at 1.95 Å, and one Te atom has moved 1.4 Å away from it. Stiff modes rule the phonons' mean energy, and far softer ones the atoms' motion, so a Huang–Rhys factor made from that energy couldn't be trusted. The hole is taken from its band's edge, though by this method it first traps itself in this crystal, by 0.78 eV, which would lower the zero-phonon line by as much. In our tests in GaN, this method's emission peaks were 0.15 to 0.9 eV too low.", "At a charge of +4 at least one starting structure didn't settle, or rearranged the whole cell, and is left out. The search stops at a charge of +4, though the defect has more electrons to lose. So a level may be missing, and the formation energy too high where the Fermi level is low.", "A separate search, for the crystal's doping limits, found this defect lower, with a formation energy at the valence-band top of −4.30 eV at a charge of +6 (for a charged state, that is VASP's energy plus the two codes' difference in this study). So which charges are stable isn't settled, nor is any level or energy that this undercuts.", "These numbers aren't settled, and are only for information. The charges that came out stable are +4, +2, 0, −1 and −2.", "O₂ is taken as no richer than at 1000 K and 1 bar, and all else is at 0 K. With the Fermi level less than 0.98 eV above the valence-band top, or less than 0.29 eV below the conduction-band bottom, its energy is below zero, so it would form until it had pushed the Fermi level back.", "The size correction reaches 3.3 eV, so the energy at a charge of +4 and +3 is less sure. Each charge's spin was chosen at a k-point that splits degenerate levels, and in PBEsol unless another came close there, so a higher one may be the true one. Only its likeliest places were calculated, so a lower one may have been missed. Only the nearest neighbours are listed, so longer bonds may be left out. HSE06 often makes so wide a gap too narrow, by a few tenths of an eV or, in the widest, by over 2 eV, so levels may lie further from one edge or both than is given, and one just inside the true gap may be missed. The edges' error also passes into the formation energies of charged states, and of those with a shallow or localised carrier."]}, "run_times": {"this_property": ["Our DFT code, r²SCAN single point (32 atoms, 16 k-points): 23 s on 4 vCPUs (Intel Xeon 6975P-C).", "Our DFT code, HSE06 single point with band energies (32 atoms, 12 k-points, bands at 1 k-point): 3.1 min on 16 vCPUs (AMD EPYC).", "Our DFT code, r²SCAN single point with band energies (32 atoms, 45 k-points, bands at 4 k-points): 37 s on 16 vCPUs (Intel Xeon).", "Our DFT code, r²SCAN DFPT Γ-point phonons, permittivity and Born charges with their ground state (32 atoms, 16 k-points, further k-points of its own for the field's response): 2.4 min on 16 vCPUs (Intel Xeon).", "pydefect, finite-size charge corrections, 26 runs: 1 to 3 s each on 4 vCPUs (AMD EPYC), summing to 53 s.", "Our DFT code, r²SCAN single point, 8 runs (1 k-point): from 21 s (65 atoms, charged cell) to 1.7 min (65 atoms, spin-polarised, charged cell) on 4 vCPUs (Intel Xeon), summing to 7.2 min.", "Its runs, timed or not, include those on the perfect crystal, and any on an element, but not those behind its hull of competing phases."]}}